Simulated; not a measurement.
{"formula": "YN", "space_group": "P6_3/mmc", "property": "spin–orbit splittings at the band edges", "method": {"name": "r²SCAN with spin–orbit coupling", "program": "dft", "known_error": "In our tests on 11 semiconductors with no atom heavier than tellurium, r²SCAN's split-off energies were typically 5% under the measured ones (in Carrier and Wei, arXiv:cond-mat/0403409), while its gaps are usually too narrow, and its spin splittings have had only one test against measurement (Sakano et al., arXiv:1205.3005)."}, "notes": ["The bands, and so the gap, were made self-consistent with spin–orbit coupling, with no atom moved.", "The crystal has an inversion, which with time reversal keeps every level twofold, so no band's spins are split.", "The remaining notes are on the crystal's structure and ground state.", "The gap in r²SCAN is typically 20 to 30% too narrow, by our tests."], "structure": {"cell": {"a": 4.019, "c": 4.904}, "sites": [["Y", "2c", "1/3", "2/3", 0.25], ["N", "2d", "1/3", "2/3", 0.75]], "relaxed_in": "r²SCAN", "starting_structure": "a calculated one from the Materials Project"}, "values": {"r²SCAN_gap_without_the_coupling_eV": 1.11, "r²SCAN_gap_with_the_coupling_eV": 1.11, "valence_top_at": "Γ", "conduction_bottom_at": "K", "valence_spin_splitting_meV": 0, "valence_spin_splitting_coefficient_α_eV_Å": 0, "conduction_spin_splitting_meV": 0, "conduction_spin_splitting_coefficient_α_eV_Å": 0}, "measured": ["Measured on YN (Fm-3m): band gap 1.5 eV."], "ground_state": {"method": "r²SCAN", "program": "dft", "energy_above_hull_meV_per_atom": 105, "magnetic_order": "none"}, "notes_on_the_results": {"notes": ["Without the coupling, neither edge is a threefold level that lies clear of the other bands, so no split-off energy is given.", "The remaining notes are on the crystal's structure and ground state.", "The crystal lies 105 meV per atom above another structure of this formula, a measured one (COD 1538753) in space group Fm-3m."]}, "run_times": {"this_property": ["r²SCAN+SOC single point with band energies (4 atoms, 180 k-points, with a search for the band edges over many further k-points): 8 s on 4 vCPUs (AMD EPYC)."]}}